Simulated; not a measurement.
{"formula": "ZnSnN2", "space_group": "Pna2_1", "property": "dielectric response", "method": {"name": "r²SCAN perturbation theory, at 0 K", "program": "dft", "known_error": "In our tests against measurements, in r²SCAN, electronic permittivities of main-group and closed-shell compounds were typically 4% too high (65 crystals), and static ones under 20 were 4% off (85, mostly measured at room temperature)."}, "notes": ["In our tests on crystals that have gaps under 1.5 eV and no Pb or Bi, the electronic permittivity was up to 40% off.", "The indices and the reflectance, at normal incidence, hold well below the gap and above the vibrations, and the polarisability is by Clausius and Mossotti's relation. A single permittivity is a mean over directions, and the single index and the reflectance follow from the mean electronic permittivity. The principal indices are listed lowest first, and the birefringence is their spread.", "Tensors have x along a and y in the plane of a and b, and a Born tensor is that of the atom at its site's listed position, with a row for each direction of the field. An element's sites are numbered in the structure's order.", "The listed frequencies are harmonic, at Γ and transverse, with each degenerate set given once. Stability away from Γ wasn't calculated.", "The static permittivity is for a cell that keeps its shape, so it leaves out any part from a piezoelectric strain.", "The values leave out spin–orbit coupling."], "caution": "Some of these results are doubtful; see the notes after them.", "structure": {"cell": {"a": 5.847, "b": 6.733, "c": 5.474}, "sites": [["Zn", "4a", 0.0827, 0.125, 0], ["Sn", "4a", 0.088, 0.6249, 0.0004], ["N", "4a", 0.08, 0.1243, 0.3749], ["N", "4a", 0.0825, 0.6256, 0.3795]], "relaxed_in": "r²SCAN", "starting_structure": "a calculated one from the Materials Project"}, "values": {"static_permittivity": 12.6, "electronic_permittivity": 7.58, "ionic_permittivity": 4.99, "refractive_index": 2.75, "principal_refractive_indices": [2.732, 2.748, 2.781], "birefringence": 0.049, "reflectance_below_the_gap": 0.218, "electronic_polarisability_Å3_per_formula_unit": 8.84, "static_permittivity_tensor": [[12.4, 0, 0], [0, 12.0, 0], [0, 0, 13.3]], "electronic_permittivity_tensor": [[7.55, 0, 0], [0, 7.47, 0], [0, 0, 7.73]], "born_charges_e": [{"site": "Zn", "mean": 2.11, "tensor": [[2.02, 0.15, 0.06], [-0.07, 2.14, 0.15], [-0.1, -0.12, 2.17]]}, {"site": "Sn", "mean": 3.34, "tensor": [[3.36, -0.27, -0.04], [0.17, 3.16, -0.29], [0.17, 0.24, 3.5]]}, {"site": "N1", "mean": -2.72, "tensor": [[-2.92, 0.18, -0.01], [0.27, -2.65, -0.06], [0.02, -0.04, -2.6]]}, {"site": "N2", "mean": -2.72, "tensor": [[-2.47, 0, 0.07], [-0.15, -2.64, 0.21], [0.1, 0.21, -3.06]]}], "infrared_active_frequencies_cm-1": [100, 101, 136, 139, 141, 146, 169, 173, 176, 181, 209, 224, 225, 242, 255, 431, 432, 438, 451, 459, 503, 521, 536, 539, 559, 576, 582, 622, 631, 635, 637, 656, 666], "permittivity_that_each_adds": [0.0, 0.0, 0.0, 0.0, 0.0, 0.0, 0.02, 0.0, 0.01, 0.0, 0.02, 0.09, 0.05, 0.01, 0.0, 0.26, 1.04, 1.09, 0.86, 0.15, 0.0, 0.29, 0.12, 0.47, 0.0, 0.0, 0.01, 0.01, 0.16, 0.08, 0.19, 0.07, 0.01], "other_optical_frequencies_cm-1": [104, 123, 145, 169, 208, 239, 439, 482, 519, 578, 628, 667], "highest_polar_longitudinal_frequency_cm-1": 694}, "ground_state": {"method": "r²SCAN", "program": "dft", "energy_above_hull_meV_per_atom": 0, "magnetic_order": "none"}, "notes_on_the_results": {"notes": ["The k-mesh may be coarse for the vibrations. It wasn't refined further, since a small error in their forces would change the static permittivity by under 4%.", "The least direct gap is only 0.53 eV in r²SCAN, whose gaps are usually too narrow, so the electronic permittivity and the figures that grow with it may be too large. In our tests r²SCAN's ε∞ was 7% above measurement in GaAs, but 29% in Cu₂O, whose band edge has d states.", "Of the 4.99 that the ions add to the mean permittivity, 1.09 comes from the vibration at 438 cm⁻¹ (kinetic energy 90% N), 1.04 from that at 432 cm⁻¹ (90% N) and 0.86 from that at 451 cm⁻¹ (90% N). The lowest vibration that adds 0.1 or more is at 431 cm⁻¹ (92% N), and adds 0.26. The polar vibrations' mean frequency, weighted by what each adds and taken over inverse squares, is 446 cm⁻¹. That leaves out those under 224 cm⁻¹, which together add only 0.05.", "The lowest optical vibration's kinetic energy is 70% Sn and 21% Zn, and the highest one's 96% N.", "The remaining notes are on the crystal's structure and ground state.", "At its size, the gap in r²SCAN is typically 20 to 40% too narrow, by our tests, and can be under half the real one."]}, "run_times": {"this_property": ["r²SCAN DFPT Γ-point phonons, permittivity and Born charges with their ground state (16 atoms, 200 k-points, further k-points of its own for the field's response): 2.4 min on 16 vCPUs (AMD EPYC)."]}}